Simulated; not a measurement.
{"formula": "Ti2TaFe3", "space_group": "P4/mmm", "property": "relaxed structure and formation energy", "method": {"name": "r²SCAN", "program": "dft", "known_error": "On magnetic metals in our tests, it missed measured formation enthalpies by 0.08 eV per atom and volumes by 2% on average. Its competing phases and elements may have used any of our builds. Put on one zero, their energies agreed within 0.13 meV per atom in nine of ten, but about one magnetic run in fifty ended in another state."}, "notes": ["A learned potential took the relaxation's first steps, and DFT finished it. No distortion of lower symmetry was looked for, except any that an order of spins or orbitals brings, so the crystal may be unstable against one.", "The values with spin–orbit coupling rest on a further run, with no atom moved and the spins started along c. All the others leave it out.", "The hull is built from a list of measured and predicted phases of these elements, in the same method. Most of those were relaxed by a learned potential and then loosely by DFT, which in a few left the potential's cell as it was.", "In our tests the cohesive energies of 22 transition metals missed by 0.4 eV per atom on average, and a compound carries its elements' errors in proportion.", "The states at the Fermi level are averaged over about 0.1 eV.", "A label such as Fe1 counts that element's sites, in the structure's order.", "The formation energy is relative to ω-Ti (lower in r²SCAN than its usual form), bcc Ta and ferromagnetic bcc Fe.", "Our list of phases has no other structure of this formula, so none was compared.", "r²SCAN puts the magnetic metals Cr, Fe and Co too low in energy beside many of their compounds, so one that has been made can seem unstable, most of all where that element is among its competing phases. In our tests, the formation energies of CoSb, Co₂P, Zr₂Co, HfCo₂, FeGe, FeSi and Cr₃Si lay about 0.1 to 0.2 eV per atom above measured ones, but those of Pt's alloys with Cr or Fe (CrPt₃, FePt, FePt₃ and Fe₃Pt) lay about as far below.", "r²SCAN can give a metal moments that are too large, or that the real one lacks, and can choose the wrong order."], "caution": "Some of these results are doubtful; see the notes after them.", "values": {"formation_energy_eV_per_atom": -0.156, "energy_above_hull_meV_per_atom": 31, "cohesive_energy_eV_per_atom": 5.38, "band_gap_eV": 0.0, "states_at_fermi_level_per_eV_per_atom": 0.49, "unenhanced_sommerfeld_coefficient_mJ_per_K2_per_mol_of_atoms": 1.16, "density_g_per_cm3": 9.09, "volume_Å3_per_atom": 13.53, "magnetic_order": "antiferromagnetic", "kind_of_order_is_decided_in_this_method": false, "net_moment_μB_per_formula_unit": 0.0, "formation_energy_with_spin_orbit_eV_per_atom": -0.161, "band_gap_with_spin_orbit_eV": 0.0, "states_at_fermi_level_with_spin_orbit_per_eV_per_atom": 0.48, "dimensions_of_bonding": 3, "is_polar": false, "nearest_neighbours_Å": {"Ti–Fe": 2.58, "Ta–Fe": 2.6}, "neighbours": {"Ti": "8 Fe (4 at 2.58 and 4 at 2.62 Å), 5 Ti (1 at 2.90 and 4 at 3.02 Å) and 1 Ta at 3.00 Å", "Ta": "8 Fe at 2.60 Å, 2 Ti at 3.00 Å and 4 Ta at 3.02 Å", "Fe1": "8 Ti at 2.58 Å and 6 Fe (2 at 2.96 and 4 at 3.02 Å)", "Fe2": "4 Ta at 2.60 Å, 4 Ti at 2.62 Å and 6 Fe (1 at 2.96, 1 at 2.98 and 4 at 3.02 Å)"}, "lowest_mixture_of_other_formulas": [{"formula": "TiFe2", "space_group": "Fd-3m", "share_of_atoms": 0.5, "formation_energy_eV_per_atom": -0.218, "structure_is_by_analogy": true}, {"formula": "TiFe", "space_group": "Pm-3m", "share_of_atoms": 0.333, "formation_energy_eV_per_atom": -0.228, "structure_is_from": "the Materials Project"}, {"formula": "Ta", "space_group": "P-42_1m", "share_of_atoms": 0.167, "formation_energy_eV_per_atom": -0.01, "lies_below_the_elements_reference": true, "structure_is_from": "the Materials Project"}], "energy_above_that_mixture_meV_per_atom": 31}, "structure": {"cell": {"a": 3.02, "c": 8.897}, "sites": [["Ti", "2g", 0, 0, 0.3373], ["Ta", "1a", 0, 0, 0], ["Fe", "1d", 0.5, 0.5, 0.5], ["Fe", "2h", 0.5, 0.5, 0.1673]], "relaxed_in": "r²SCAN", "before_relaxation": {"source": "a calculated one from the Alexandria database", "space_group": "P4/mmm", "cell": {"a": 2.995, "c": 8.963}, "sites": [["Ti", "2g", 0, 0, 0.3369], ["Ta", "1a", 0, 0, 0], ["Fe", "1d", 0.5, 0.5, 0.5], ["Fe", "2h", 0.5, 0.5, 0.1715]]}}, "notes_on_the_results": {"notes": ["The TiFe₂ in the mixture lies 7 meV per atom below a measured form, which is in space group P6_3/mmc (COD 1539904).", "The magnetic order is undecided, since the lowest states are too close to rank with confidence."]}, "run_times": {"relaxation_and_ground_state": ["The learned potential PET-OMat, first guess at the structure, which DFT may not use (6 atoms): 8 s on 4 vCPUs (AMD EPYC).", "r²SCAN single point, 4 runs (spin-polarised): from 22 s (6 atoms, 128 k-points) to 3.6 min (12 atoms, 294 k-points, light settings) on 4 vCPUs (AMD EPYC), summing to 5.0 min.", "r²SCAN single point (12 atoms, 400 k-points, spin-polarised, light settings): 4.2 min on 16 vCPUs (AMD EPYC).", "r²SCAN relaxation, 9 runs (spin-polarised): from 12 s (6 atoms, 486 k-points, 6 steps) to 38 s (12 atoms, 512 k-points, 5 steps) on 16 vCPUs (AMD EPYC), summing to 3.3 min.", "r²SCAN relaxation (6 atoms, 432 k-points, spin-polarised, 5 steps): 25 s on 4 vCPUs (AMD EPYC).", "r²SCAN single point, 30 runs: from 7 s (6 atoms, 486 k-points, light settings) to 53 s (12 atoms, 294 k-points, spin-polarised, light settings) on 4 vCPUs (AMD EPYC), summing to 11 min.", "r²SCAN single point, 13 runs (12 atoms, spin-polarised): from 10 s (294 k-points, light settings) to 31 s (512 k-points) on 16 vCPUs (AMD EPYC), summing to 4.2 min.", "r²SCAN single point with band energies (12 atoms, 512 k-points, bands at 162 k-points, spin-polarised): 21 s on 16 vCPUs (AMD EPYC).", "r²SCAN single point with density of states (12 atoms, 162 k-points, 1,296-point k-mesh for the density of states, spin-polarised): 20 s on 16 vCPUs (AMD EPYC).", "r²SCAN+SOC single point with density of states (12 atoms, 162 k-points, 1,296-point k-mesh for the density of states): 55 s on 16 vCPUs (AMD EPYC).", "Together these used 4.7 vCPU-hours."]}}